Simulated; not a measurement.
{"series": "surface segregation, as the face changes (dopant: Be; its sublattice: cation sites; crystal: GaN; cover: none)", "what_changes": "the face", "about": "These values are gathered from the members' own records, and the series may have further members that aren't given here. A pair of members is compared in the methods that have both. The methods disagree on it if two put it in opposite orders, each by more than any stated margin, and it's otherwise too close to tell if one is within that margin. Signs are counted likewise. A percentage is null where the mean size is within the margin. Agreement between methods doesn't show that they're right.", "quantities": [{"quantity": "the segregation energy from a deep layer to the lowest site in the outermost layer of the atoms that it replaces, with any cover left in place, in eV", "methods_and_checks": ["Plane-wave PAW DFT on slabs in the DFT code, with no zero-point terms. The structures were relaxed with r²SCAN+rVV10, and any other method is a single point on those. This sort of step missed our check against measurements. Against 6 measured segregation enthalpies on Si(001) and Ge(001), r²SCAN+rVV10 was off by 0.29 eV on average (53% of their mean size), and too low in 4. On the same structures the error was 0.30 eV (53%) in HSE06-D3(BJ), 0.26 eV (47%) in rev-vdW-DF2, 0.28 eV (51%) in RPBE. Of 9 differences over 0.3 eV between those cases, r²SCAN+rVV10 had the right sign in 8, and was off by 0.39 eV (72%) on average. The references are all one laboratory's, from growth that may not have reached equilibrium, and no compound was checked. RPBE has no dispersion term, so can put a state that dispersion binds, as it does a large adsorbed molecule, far too high. The methods' agreement is therefore also counted without it. "], "members": [{"member": "(000-1)-2×2 with metal adatoms", "note": "Its own record lists a doubt. The program warned of one of its states in HSE06-D3(BJ).", "r²SCAN+rVV10": -1.76, "HSE06-D3(BJ)": -2.39, "rev-vdW-DF2": -1.19, "RPBE": -1.18}, {"member": "(0001)-2×2 with metal adatoms", "note": "Its own record lists a doubt. Its deep reference's carrier lies at the surface, so the value depends on that depth.", "r²SCAN+rVV10": 1.68, "HSE06-D3(BJ)": 1.69, "rev-vdW-DF2": 1.92, "RPBE": 1.94}, {"member": "(10-10)", "note": "Its own record lists a doubt.", "r²SCAN+rVV10": -1.57, "HSE06-D3(BJ)": -2.06, "rev-vdW-DF2": -1.2, "RPBE": -1.27}, {"member": "(11-20)", "note": "Its own record lists a doubt. The program warned of one of its states in HSE06-D3(BJ).", "r²SCAN+rVV10": -1.11, "HSE06-D3(BJ)": -1.64, "rev-vdW-DF2": -0.73, "RPBE": -0.67}], "agreement": {"margin": 0.03, "all methods but RPBE": {"on_each_member's_sign": {"agree": 4, "disagree": 0}, "on_each_pair's_order": {"agree": 5, "disagree": 0, "too_close_to_tell": 1}}, "all methods": {"on_each_member's_sign": {"agree": 4, "disagree": 0}, "on_each_pair's_order": {"agree": 5, "disagree": 1}}, "HSE06-D3(BJ) against r²SCAN+rVV10": {"on_each_member's_sign": {"agree": 4, "disagree": 0}, "on_each_pair's_order": {"agree": 6, "disagree": 0}, "mean_difference": -0.41, "mean_absolute_difference_as_percent_of_the_mean_size": 27.1, "mean_absolute_difference_in_changes_between_members_as_percent_of_their_mean_size": 18.2}, "rev-vdW-DF2 against r²SCAN+rVV10": {"on_each_member's_sign": {"agree": 4, "disagree": 0}, "on_each_pair's_order": {"agree": 5, "disagree": 0, "too_close_to_tell": 1}, "mean_difference": 0.39, "mean_absolute_difference_as_percent_of_the_mean_size": 25.5, "mean_absolute_difference_in_changes_between_members_as_percent_of_their_mean_size": 9.3}, "RPBE against r²SCAN+rVV10": {"on_each_member's_sign": {"agree": 4, "disagree": 0}, "on_each_pair's_order": {"agree": 5, "disagree": 1}, "mean_difference": 0.395, "mean_absolute_difference_as_percent_of_the_mean_size": 25.8, "mean_absolute_difference_in_changes_between_members_as_percent_of_their_mean_size": 10.2}}}, {"quantity": "the segregation energy from a deep layer to the lowest site in the second outermost layer of the atoms that it replaces, with any cover left in place, in eV", "methods_and_checks": ["Plane-wave PAW DFT on slabs in the DFT code, with no zero-point terms. The structures were relaxed with r²SCAN+rVV10, and any other method is a single point on those. This sort of step missed our check against measurements. Against 6 measured segregation enthalpies on Si(001) and Ge(001), r²SCAN+rVV10 was off by 0.29 eV on average (53% of their mean size), and too low in 4. On the same structures the error was 0.30 eV (53%) in HSE06-D3(BJ), 0.26 eV (47%) in rev-vdW-DF2, 0.28 eV (51%) in RPBE. Of 9 differences over 0.3 eV between those cases, r²SCAN+rVV10 had the right sign in 8, and was off by 0.39 eV (72%) on average. The references are all one laboratory's, from growth that may not have reached equilibrium, and no compound was checked. RPBE has no dispersion term, so can put a state that dispersion binds, as it does a large adsorbed molecule, far too high. The methods' agreement is therefore also counted without it. "], "members": [{"member": "(000-1)-2×2 with metal adatoms", "note": "Its own record lists a doubt. The program warned of one of its states in HSE06-D3(BJ).", "r²SCAN+rVV10": -1.2, "HSE06-D3(BJ)": -1.74, "rev-vdW-DF2": -0.85, "RPBE": -0.84}, {"member": "(0001)-2×2 with metal adatoms", "note": "Its own record lists a doubt. Its deep reference's carrier lies at the surface, so the value depends on that depth.", "r²SCAN+rVV10": -0.74, "HSE06-D3(BJ)": -0.74, "rev-vdW-DF2": -0.76, "RPBE": -0.79}, {"member": "(10-10)", "note": "Its own record lists a doubt.", "r²SCAN+rVV10": -0.35, "HSE06-D3(BJ)": -0.78, "rev-vdW-DF2": -0.19, "RPBE": -0.22}, {"member": "(11-20)", "note": "Its own record lists a doubt. The program warned of one of its states in HSE06-D3(BJ).", "r²SCAN+rVV10": -0.41, "HSE06-D3(BJ)": -0.89, "rev-vdW-DF2": -0.18, "RPBE": -0.15}], "agreement": {"margin": 0.03, "all methods but RPBE": {"on_each_member's_sign": {"agree": 4, "disagree": 0}, "on_each_pair's_order": {"agree": 3, "disagree": 2, "too_close_to_tell": 1}}, "all methods": {"on_each_member's_sign": {"agree": 4, "disagree": 0}, "on_each_pair's_order": {"agree": 3, "disagree": 3}}, "HSE06-D3(BJ) against r²SCAN+rVV10": {"on_each_member's_sign": {"agree": 4, "disagree": 0}, "on_each_pair's_order": {"agree": 4, "disagree": 2}, "mean_difference": -0.363, "mean_absolute_difference_as_percent_of_the_mean_size": 53.7, "mean_absolute_difference_in_changes_between_members_as_percent_of_their_mean_size": 58.0}, "rev-vdW-DF2 against r²SCAN+rVV10": {"on_each_member's_sign": {"agree": 4, "disagree": 0}, "on_each_pair's_order": {"agree": 5, "disagree": 0, "too_close_to_tell": 1}, "mean_difference": 0.18, "mean_absolute_difference_as_percent_of_the_mean_size": 28.1, "mean_absolute_difference_in_changes_between_members_as_percent_of_their_mean_size": 41.0}, "RPBE against r²SCAN+rVV10": {"on_each_member's_sign": {"agree": 4, "disagree": 0}, "on_each_pair's_order": {"agree": 5, "disagree": 1}, "mean_difference": 0.175, "mean_absolute_difference_as_percent_of_the_mean_size": 29.6, "mean_absolute_difference_in_changes_between_members_as_percent_of_their_mean_size": 47.2}}}]}